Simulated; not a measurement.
{"formula": "PtCuAgAu", "space_group": "P4mm", "property": "orbital make-up of the electronic states", "method": {"name": "r²SCAN, with Löwdin's projections of the states", "program": "our DFT code", "known_error": "In our tests on 61 crystals, our DFT code and VASP agreed within 0.05 eV on a centre and 1 point on a share nine times in ten, but another choice of orbitals often changes a share by 10 to 60% of itself, and typically moves a centre by 0.1 eV, or by 0.3 for an early metal's d and 0.7 for a metal's p."}, "notes": ["Our DFT code projects the states on free atoms' orbitals, made orthogonal by Löwdin's method, and our own script averages over energy, so counts and shares are approximate.", "A shell's centre is the mean energy of the middle 80% of its filled states, over all its element's atoms, and its marks are the means around their 10% and 90% points. Its count includes its share of the bonds, so a formally empty shell has one too.", "Energies are from the Fermi level, and states are counted down to −12 eV. A shell may have gaps between its marks, so its centre is a mean and needn't be a level. Weight in a distant band can pull a mark far out, and the centre too.", "Densities of states are of both spins, and are converged to about 5%, except beside narrow peaks and in dips. Those at the Fermi level are averaged over about 0.1 eV, so beside a steep edge they take in its tail.", "These states are calculated without spin–orbit coupling, which would split Au 5d and Pt 5d."], "caution": "Some of these results are doubtful; see the notes after them.", "values": {"filled_shells": {"Pt 5d": {"electrons_per_atom": 9.2, "centre_eV": -2.7, "lower_mark_eV": -5.2, "upper_mark_eV": -0.7}, "Cu 3d": {"electrons_per_atom": 9.8, "centre_eV": -2.38, "lower_mark_eV": -4.3, "upper_mark_eV": -1.1}, "Ag 4d": {"electrons_per_atom": 9.8, "centre_eV": -4.45, "lower_mark_eV": -6.0, "upper_mark_eV": -2.7}, "Au 5d": {"electrons_per_atom": 9.8, "centre_eV": -4.52, "lower_mark_eV": -6.3, "upper_mark_eV": -2.3}}, "states_at_the_fermi_level_per_eV_per_atom": 0.32, "mean_states_per_eV_per_atom_in_ranges_from_the_fermi_level": {"−1.5 to 0 eV": 0.95, "−0.3 to 0 eV": 0.37, "0 to 0.3 eV": 0.29, "0 to 1.5 eV": 0.26}, "shares_at_the_fermi_level_percent": {"Pt 5d": 33, "Cu 3d": 13, "Ag 4d": 5, "Au 5d": 4, "the rest": 45}, "states_at_the_fermi_level_per_eV_per_atom_of_its_element": {"Pt 5d": 0.41, "Cu 3d": 0.17, "Ag 4d": 0.063, "Au 5d": 0.051}}, "structure": {"cell": {"a": 2.833, "c": 7.644}, "sites": [["Pt", "1a", 0, 0, 0], ["Cu", "1b", 0.5, 0.5, 0.2173], ["Ag", "1b", 0.5, 0.5, 0.7323], ["Au", "1a", 0, 0, 0.4518]], "relaxed_in": "r²SCAN", "starting_structure": "a calculated one from the Alexandria database"}, "ground_state": {"method": "r²SCAN", "program": "our DFT code", "energy_above_hull_meV_per_atom": 40, "magnetic_order": "none"}, "notes_on_the_results": {"notes": ["Within 1.5 eV of the Fermi level the density of states, per eV and atom and averaged over about 0.1 eV, is highest (1.54) at −0.85 eV. Within 1.5 eV of the Fermi level it is lowest (0.23) at +1.10 eV.", "The rest of the states lies in shells that aren't named, such as most elements' outer s, or in no orbital, as between the atoms. At the Fermi level it is so large that the named shells are a poor description. Most metals' empty p shells aren't projected on, so their neighbours' counts and shares take in part of that weight."]}, "run_times": {"this_property": ["Our DFT code, r²SCAN single point with density of states (4 atoms, 845 k-points, 4,761-point k-mesh for the density of states): 33 s on 4 vCPUs (AMD EPYC)."]}}